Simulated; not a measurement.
{"formula": "Sr10Mg5WMo4O30", "space_group": "P-1", "property": "Bader charges", "method": {"name": "r²SCAN, with Bader's analysis of the density", "program": "our DFT code", "known_error": "In our tests on over 100 crystals, our DFT code's and VASP's mean charges of an element differed by 0.01 e in the median, and by about 0.3 e at most, in perchlorates, where our DFT code's match a calculation with all the electrons."}, "notes": ["Sites are numbered by element in the order of the structure's list, and are given only where an element's atoms differ by 0.05 e or more.", "A Bader charge is not an oxidation state: in a salt it's usually smaller, and in an alloy it also counts how the atoms share the space.", "Our own script averages the atoms' charges, and gives any maximum of the density on a bond between two like atoms of a non-metal or metalloid to those atoms.", "The values leave out spin–orbit coupling.", "The remaining notes are on the crystal's structure and ground state.", "The gap in r²SCAN is typically 20 to 30% too narrow, by our tests."], "values": {"mean_charges_e": {"Sr": 1.64, "Mg": 1.76, "W": 3.13, "Mo": 2.87, "O": -1.33}, "charges_of_unlike_sites_e": {"O1": -1.33, "O2": -1.32, "O3": -1.32, "O4": -1.32, "O5": -1.32, "O6": -1.32, "O7": -1.37, "O8": -1.36, "O9": -1.36, "O10": -1.32, "O11": -1.32, "O12": -1.32, "O13": -1.32, "O14": -1.31, "O15": -1.32}, "mean_basin_volumes_Å3": {"Sr": 15.8, "Mg": 4.4, "W": 8.3, "Mo": 8.2, "O": 13.2}}, "structure": {"cell": {"a": 5.561, "b": 5.596, "c": 23.002, "alpha": 89.49, "beta": 83.06, "gamma": 60.21}, "sites": [["Sr", "2i", 0.1001, 0.95, 0.8501], ["Sr", "2i", 0.1004, 0.4498, 0.3493], ["Sr", "2i", 0.3001, 0.35, 0.05], ["Sr", "2i", 0.2995, 0.8501, 0.5506], ["Sr", "2i", 0.5001, 0.7499, 0.2499], ["Mg", "1a", 0, 0, 0], ["Mg", "2i", 0.2, 0.4, 0.1998], ["Mg", "2i", 0.4004, 0.7999, 0.4002], ["W", "1g", 0, 0.5, 0.5], ["Mo", "2i", 0.1999, 0.9001, 0.7001], ["Mo", "2i", 0.4, 0.3, 0.9001], ["O", "2i", -0.0081, 0.7624, 0.2517], ["O", "2i", 0.0351, 0.2226, 0.2585], ["O", "2i", 0.0617, 0.9339, 0.3549], ["O", "2i", 0.139, 0.4662, 0.845], ["O", "2i", 0.1646, 0.1776, 0.9413], ["O", "2i", 0.2084, 0.6374, 0.9482], ["O", "2i", 0.1935, 0.1623, 0.4517], ["O", "2i", 0.2359, 0.6234, 0.4591], ["O", "2i", 0.2596, 0.3344, 0.5556], ["O", "2i", 0.3389, 0.8663, 0.0449], ["O", "2i", 0.3646, 0.5776, 0.1411], ["O", "2i", 0.4084, 0.0374, 0.1481], ["O", "2i", 0.3918, 0.5629, 0.6519], ["O", "2i", 0.4347, 0.0231, 0.659], ["O", "2i", 0.4613, 0.7339, 0.7552]], "relaxed_in": "r²SCAN", "starting_structure": "a calculated one from the Materials Project"}, "ground_state": {"method": "r²SCAN", "program": "our DFT code", "energy_above_hull_meV_per_atom": 0, "magnetic_order": "none"}, "run_times": {"this_property": ["Our DFT code, r²SCAN single point with Bader charges (50 atoms, 70 k-points): 69 s on 16 vCPUs (AMD EPYC)."]}}